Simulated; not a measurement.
{"formula": "Mn3B4", "space_group": "Immm", "property": "relaxed structure and ground state", "method": {"name": "LDA", "program": "dft", "in_general": "The crystal is relaxed with density functional theory in a plane-wave PAW code, using LDA, the local density approximation, with spin. DFT starts from a learned potential's guess (PET-MAD or PET-OMat) where that lies near the starting structure, and from the starting structure too where the guess goes far. A few collinear magnetic orders are tried wherever a moment survives, and the relaxation keeps the starting symmetry unless such an order lowers it. All this is at 0 K, for perfectly ordered crystals, without zero-point energy, spin–orbit coupling, a Hubbard U or long-range dispersion forces.", "caveats": ["Its PAW files were made for PBE, and in tests two programs' LDA formation energies typically differed by 0.01 eV per atom, and by 0.02 in oxides."]}, "structure": {"cell": {"a": 2.905, "b": 2.891, "c": 12.452}, "sites": [["Mn", "2a", 0, 0, 0], ["Mn", "4j", 0.5, 0, 0.1842], ["B", "4i", 0, 0, 0.4325], ["B", "4j", 0.5, 0, 0.3552]], "relaxed_in": "LDA", "starting_structure": "a measured one from the Crystallography Open Database", "before_relaxation": {"space_group": "Immm", "cell": {"a": 2.96, "b": 3.032, "c": 12.86}, "sites": [["Mn", "2a", 0, 0, 0], ["Mn", "4j", 0.5, 0, 0.186], ["B", "4i", 0, 0, 0.443], ["B", "4j", 0.5, 0, 0.371]]}}, "values": {"volume_Å3_per_atom": 7.47, "density_g_per_cm3": 6.61, "formation_energy_eV_per_atom": -0.402, "band_gap_eV": 0.0, "magnetic_order": "ferrimagnetic", "net_spin_moment_μB_per_formula_unit": 1.74, "largest_atomic_spin_moment_μB": 1.29}, "measured": ["Measured at an unlisted temperature: a = 2.960 Å, b = 3.032 Å and c = 12.860 Å (Acta Chemica Scandinavica, 1950; COD 1511484). The relaxed volume is 9.4% smaller. Only the cell is compared, since that entry's coordinates are uncertain."], "notes_on_the_results": {"notes": ["Relaxed Mn₃B₄: space group Immm, 7 atoms in the primitive cell, 7.47 Å³ per atom, 6.61 g/cm³", "Neighbours: Mn1 has 12 B (8 at 2.22 and 4 at 2.31 Å) and 8 Mn (4 at 2.71, 2 at 2.89 and 2 at 2.91 Å). Mn2 has 7 B (2 at 2.05, 4 at 2.11 and 1 at 2.13 Å) and 10 Mn at 2.62 to 2.91 Å. B1 has 3 B (1 at 1.68 and 2 at 1.74 Å) and 6 Mn (2 at 2.05 and 4 at 2.22 Å). B2 has 2 B at 1.74 Å (113° apart) and 7 Mn (4 at 2.11, 1 at 2.13 and 2 at 2.31 Å).", "DFT ends in this structure both from the starting structure and from a learned potential's guess.", "Formation energy: −0.402 eV per atom, from α-Mn (space group I-43m) and α-rhombohedral B (space group R-3m).", "Magnetism: ferrimagnetic, with a net moment of 1.74 μB per formula unit (μ₀M = 0.388 T). Spins are parallel out to 2.62 Å, and opposed in all of the Mn1–Mn2 pairs at 2.71 Å and in none of the Mn1–Mn1 pairs at 2.90 Å. The moments within atomic spheres, whose radii are about 0.4 of each atom's shortest bond and so grow with it, are Mn1 −0.98, Mn2 1.29 μB.", "This is the lowest state found from 17 collinear starts. On the structure relaxed from parallel spins, rougher runs with fewer k-points give the states these energies in meV per Mn, by the share of pairs that are opposed: this order (none of Mn2–Mn2 at 2.62 Å, all of Mn1–Mn2 at 2.73 Å and all at 4.19 Å), −15.2; parallel, 0; all of Mn2–Mn2 at 2.62 Å, all of Mn1–Mn2 at 2.73 Å and none at 4.19 Å (0.3 to 1.0 μB on Mn), +34. With each relaxed and with the full k-points, this state lies 15.8 meV per Mn below parallel spins. The list leaves out further states, from +45 up.", "Band gap (LDA): none, so it is a metal. The density of states at the Fermi level, averaged over about 0.1 eV, is 0.50 per eV per atom. Its spin polarisation is 1%, in favour of the minority spin."]}, "run_times": {"this_calculation": ["LDA single point, 18 runs: from 4 s (7 atoms, 160 k-points, spin-polarised) to 16 s (14 atoms, 288 k-points, spin-polarised, light settings) on 4 vCPUs (AMD EPYC), summing to 2.5 min.", "LDA single point, 3 runs (14 atoms, spin-polarised): from 9 s (288 k-points, light settings) to 12 s (864 k-points) on 16 vCPUs, summing to 31 s.", "LDA relaxation, 5 runs (spin-polarised): from 6 s (7 atoms, 720 k-points, 8 steps) to 17 s (14 atoms, 324 k-points, 10 steps) on 16 vCPUs (AMD EPYC), summing to 55 s.", "LDA relaxation, 2 runs (7 atoms): 8 s (243 k-points, spin-polarised, 7 steps) and 14 s (720 k-points, 8 steps) on 4 vCPUs (AMD EPYC).", "LDA single point (7 atoms, 576 k-points, spin-polarised, light settings): 31 s on 4 vCPUs (AMD EPYC).", "LDA single point (7 atoms, 576 k-points, spin-polarised, light settings): 13 s on 16 vCPUs (AMD EPYC).", "LDA relaxation, 2 runs (14 atoms, 378 k-points, spin-polarised, 8 steps): 51 s to 1.8 min each on 16 vCPUs.", "LDA single point with band energies (7 atoms, 1,728 k-points, bands at 623 k-points, spin-polarised): 13 s on 16 vCPUs (AMD EPYC).", "Together these used 85 vCPU-minutes."]}}